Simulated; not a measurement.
{"formula": "C9H5CrNO4", "space_group": "P2_1/c", "property": "point defect", "of": {"defect": "C vacancy", "site": ["C", "4e", 0.0283, 0.7469, 0.5693]}, "method": {"name": "r²SCAN+rVV10 supercell at one k-point, searched from several starting structures in PBEsol, corrected for its size, and set against HSE06's band edges", "program": "VASP 6.6.1, with our DFT code for the band edges and the permittivity, and pydefect 0.10.1 for the correction"}, "notes": ["Only the nearest neighbours are listed, so longer bonds may be left out."], "caution": "Some of these results are doubtful; see the notes after them.", "structure": {"cell": {"a": 8.034, "b": 8.649, "c": 12.199, "beta": 91.98}, "sites": [["N", "4e", 0.229, 0.0442, 0.4038], ["H", "4e", 0.0557, 0.6007, 0.828], ["H", "4e", 0.1303, 0.6673, 0.5582], ["H", "4e", 0.1807, 0.5813, 0.1518], ["H", "4e", 0.1619, 0.1018, 1.0066], ["H", "4e", 0.4654, 0.1627, 0.9863], ["Cr", "4e", 0.4415, 0.5935, 0.8856], ["C", "4e", 0.0283, 0.7469, 0.5693], ["C", "4e", 0.0574, 0.6123, 0.1215], ["C", "4e", 0.074, 0.0108, 0.367], ["C", "4e", 0.1318, 0.2107, 0.9672], ["C", "4e", 0.2584, 0.1826, 0.4509], ["C", "4e", 0.3331, 0.7257, 0.3613], ["C", "4e", 0.3653, 0.1656, 0.6706], ["C", "4e", 0.3974, 0.5524, 0.7389], ["C", "4e", 0.4325, 0.2154, 0.48], ["O", "4e", 0.2458, 0.211, 0.7103], ["O", "4e", 0.2647, 0.6081, 0.3498], ["O", "4e", 0.3665, 0.5343, 0.6466], ["O", "4e", 0.4533, 0.6182, 0.0543]], "relaxed_in": "r²SCAN+rVV10", "starting_structure": "a measured one from the Crystallography Open Database"}, "values": {"stable_charges": null, "transition_levels": null, "formation_energy_with_fermi_level_at_valence_band_top_eV": null, "formation_energy_with_fermi_level_in_mid_gap_eV": null}, "ground_state": {"method": "r²SCAN+rVV10", "program": "our DFT code", "energy_above_hull_meV_per_atom": 393, "magnetic_order": "none"}, "notes_on_the_results": {"notes": ["Charges from +2 to −2 were calculated, in a supercell of 160 atoms whose images lie 11.8 Å apart. There, at one mean-value k-point, away from Γ, VASP relaxed eleven defect structures with PBEsol, and then, with r²SCAN+rVV10, the best at each charge that the defect held. A relaxation stops, often at its first step in the second functional, once it is predicted to gain under 4 meV more in the first or 8 meV in the second, and that gain is counted. One that runs out of steps may have up to 50 meV left. The size correction (after Kumagai and Oba) uses a static permittivity of 3.4 to 5.1 by axis. Of two sites it is on the one that is lowest at a charge of 0, by 0.81 eV in PBEsol. Its other charges were started only there, and on another site its levels may differ. Of the nine sites that C has, only three were calculated.", "The band edges are HSE06's, by our DFT code, 2.7 eV apart. Aligned by the mean electrostatic potential, HSE06's valence-band top lies 0.54 eV below r²SCAN+rVV10's, and its conduction-band bottom 0.43 eV above r²SCAN+rVV10's, whose gap is 1.73 eV with the supercell's settings. Unless it is said below, a deep level stays put while those edges move, so its depth changes by that edge's shift.", "The defect's levels aren't settled, since at a charge of +2 a run didn't finish or didn't settle.", "The study goes on without counting those runs of the defect, so none of the numbers below is settled. That leaves no calculated state at a charge of +2, though one there may be stable. It may lie far lower, so any formation energy below may be far too high, and any charge beyond those that were calculated is a guess. The states that are counted give no level in the gap.", "At a charge of 0, one H atom nearby moves 2.1 Å, into the empty site, and then has 1 C at 1.10 Å, while one other H atom moves 1.1 Å towards the site, and 3 atoms have between them formed 1 C–H bond of 1.10 Å and 1 C–C bond of 1.50 Å.", "Formation energy, not settled: 0.44 eV with the Fermi level in mid-gap (0.44 eV at the valence-band top and 0.44 eV at the conduction-band bottom), with a chemical potential, counted from the element at 0 K, of 0.00 eV for C, in equilibrium with elemental C, solid NH₄CH₂O₂N from the Materials Project, solid NH₄HCO₃ from the Materials Project and solid (NH₄)₄(CO₃)(HCO₃)₂·H₂O from the Materials Project. By these energies the crystal can't form from H₂, N₂ and O₂ at 1000 K and 1 bar (−0.71 eV for H, −1.03 eV for N and −1.10 eV for O), so, of the growths that its competing phases allow, the one that needs the least of those gases is taken, whether or not it is the best. These energies put the crystal 393 meV per atom above its competing phases of other formulas, so it is taken as level with them, which narrows the chemical potentials' range or fixes them.", "At a charge of +2 at least one starting structure didn't settle, or rearranged the whole cell, and is left out. It didn't settle on every site, so a lower one may have been missed.", "The remaining notes are on the crystal's structure and ground state.", "Its volume ends 8% smaller than in the measured structure from which it began. The calculation leaves out thermal and zero-point expansion.", "In our tests on crystals of molecules, so narrow a gap in r²SCAN+rVV10 was typically 25 to 40% narrower than HSE06's."], "on_the_method": {"known_error": "This sort of defect wasn't checked systematically, but donors' levels deeper than 0.1 eV were 0.4 eV from measured ones on average, and anion vacancies' 0.6 eV; formation energies were 0.5 eV off for Schottky and Frenkel pairs, nearly all in halides, and a like calculation of neutral oxygen vacancies was 0.8 eV off."}}, "run_times": {"this_property": ["Our DFT code, r²SCAN single point, 2 runs (80 atoms): 8 s (12 k-points) and 38 s (60 k-points) on 16 vCPUs.", "Our DFT code, r²SCAN single point with band energies, 3 runs (80 atoms): from 21 s (12 k-points, bands at 29 k-points) to 40 s (12 k-points, bands at 81 k-points) on 16 vCPUs, summing to 89 s.", "Our DFT code, HSE06 single point with band energies (80 atoms, 12 k-points, bands at 1 k-point): 5.1 min on 32 vCPUs (Intel Xeon).", "Our DFT code, r²SCAN DFPT Γ-point phonons, permittivity and Born charges with their ground state (80 atoms, 24 k-points, further k-points of its own for the field's response): 14 min on 16 vCPUs (Intel Xeon).", "pydefect, finite-size charge corrections, 10 runs: 2 to 3 s each on 4 vCPUs, summing to 26 s.", "Its runs, timed or not, include those on the perfect crystal, and any on an element, but not those behind its hull of competing phases."]}}